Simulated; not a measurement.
{"formula": "CsPuGeSe4", "space_group": "P-1", "property": "Bader charges", "method": {"name": "r²SCAN+rVV10, with Bader's analysis of the density", "program": "our DFT code", "known_error": "In our tests on over 100 crystals, our DFT code's and VASP's mean charges of an element differed by 0.01 e in the median, and by about 0.3 e at most, in perchlorates, where our DFT code's match a calculation with all the electrons."}, "notes": ["A Bader charge is not an oxidation state: in a salt it's usually smaller, and in an alloy it also counts how the atoms share the space.", "Our own script averages the atoms' charges, and gives any maximum of the density on a bond between two like atoms of a non-metal or metalloid to those atoms.", "The values leave out spin–orbit coupling.", "The remaining notes are on the crystal's structure and ground state.", "A partly filled 5f shell has several states in r²SCAN, and a calculation can end in one that is up to 0.1 eV per atom above the lowest, with another gap and another ranking of the magnetic orders. An order of the 5f electrons can distort a crystal far more here than it really does: in our tests it strained a cubic one by 3.5%.", "r²SCAN puts the filled 5f levels of plutonium too high and the empty ones too low, so the real gap may be much wider than r²SCAN's.", "With spin–orbit coupling a gap in r²SCAN+rVV10 is usually too narrow, so it needn't be nearer the real one than the gap without.", "r²SCAN+rVV10 can choose the wrong magnetic order, or give one to a crystal that really has none."], "caution": "The crystal's structure or ground state is in some doubt; see the notes after the results.", "values": {"mean_charges_e": {"Cs": 0.82, "Pu": 1.77, "Ge": 1.0, "Se": -0.9}, "mean_basin_volumes_Å3": {"Cs": 38.7, "Pu": 21.8, "Ge": 14.7, "Se": 35.5}}, "structure": {"cell": {"a": 6.808, "b": 7.055, "c": 9.661, "alpha": 89.33, "beta": 70.68, "gamma": 83.95}, "sites": [["Cs", "2i", 0.2502, 0.2475, 0.4423], ["Pu", "2i", 0.2357, 0.2062, 0.9502], ["Ge", "2i", 0.2139, 0.7495, 0.1712], ["Se", "2i", 0.0006, 0.5022, 0.1937], ["Se", "2i", 0.0339, 0.9782, 0.7815], ["Se", "2i", 0.4187, 0.7319, 0.3234], ["Se", "2i", 0.4264, 0.7747, 0.9246]], "relaxed_in": "r²SCAN+rVV10", "starting_structure": "a calculated one from the Alexandria database"}, "ground_state": {"method": "r²SCAN+rVV10", "program": "our DFT code", "energy_above_hull_meV_per_atom": 0, "magnetic_order": "ferromagnetic", "kind_of_order_is_decided_in_this_method": false}, "notes_on_the_results": {"notes": ["The remaining notes are on the crystal's structure and ground state.", "The crystal's relaxation began in space group P2_1/m with 14 atoms in the primitive cell, and didn't keep that symmetry.", "The ground state's moments on plutonium are the spins alone, without the orbital moments that spin–orbit coupling brings. The real moments on plutonium, and their order, may be quite different, or they may vanish.", "The magnetic order is undecided, since an order that lay near or below parallel spins in rougher runs has no final run on this structure."]}, "run_times": {"this_property": ["Our DFT code, r²SCAN+rVV10 single point with Bader charges (28 atoms, 48 k-points, spin-polarised): 16 min on 16 vCPUs (Intel Xeon)."]}}